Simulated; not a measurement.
{"formula": "AgAsSe3F6", "space_group": "C2/m", "property": "relaxed structure and formation energy", "method": {"name": "r²SCAN+rVV10", "program": "dft", "known_error": "On layered crystals in our tests, it missed measured formation enthalpies by 0.08 eV per atom and volumes by 1.9% on average; but in 131 F-rich crystals, r²SCAN+rVV10, mostly without a U, made every volume smaller than the measured one, by 6% on average. Its competing phases and elements may have used one too. Put on one zero, their energies agreed within 0.13 meV per atom in nine of ten, but about one magnetic run in fifty ended in another state."}, "notes": ["A learned potential took the relaxation's first steps, and DFT finished it. No distortion of lower symmetry was looked for, except any that an order of spins or orbitals brings, so the crystal may be unstable against one.", "The hull is built from a list of measured and predicted phases of these elements, in the same method. Most of those were relaxed by a learned potential and then loosely by DFT, which in a few left the potential's cell as it was.", "In our tests the cohesive energies of 22 transition metals missed by 0.4 eV per atom on average, and a compound carries its elements' errors in proportion.", "A label such as Ag1 counts that element's sites, in the structure's order.", "Our list of phases has no other structure of this formula, so none was compared.", "r²SCAN+rVV10 puts Cu's and Ag's filled d levels too high, so such a compound's gap is typically 1 to 2 eV too narrow, and can close."], "caution": "Some of these results are doubtful; see the notes after them.", "structure": {"cell": {"a": 9.196, "b": 15.287, "c": 5.228, "beta": 92.59}, "sites": [["Ag", "2a", 0, 0, 0], ["Ag", "2d", 0, 0.5, 0.5], ["As", "4g", 0, 0.3244, 0], ["Se", "4i", 0.2249, 0, 0.6195], ["Se", "8j", 0.1099, 0.1184, 0.3949], ["F", "8j", 0.099, 0.3278, 0.2906], ["F", "8j", 0.1123, 0.2445, 0.8837], ["F", "8j", 0.1148, 0.4066, 0.887]], "relaxed_in": "r²SCAN+rVV10", "before_relaxation": {"source": "a measured one from the Crystallography Open Database", "space_group": "C2/m", "cell": {"a": 9.284, "b": 15.491, "c": 5.29, "beta": 92.41}, "sites": [["Ag", "2a", 0, 0, 0], ["Ag", "2d", 0, 0.5, 0.5], ["As", "4g", 0, 0.3258, 0], ["Se", "4i", 0.2212, 0, 0.618], ["Se", "8j", 0.1096, 0.1166, 0.3988], ["F", "8j", 0.0993, 0.3289, 0.2799], ["F", "8j", 0.1079, 0.2492, 0.8828], ["F", "8j", 0.1104, 0.4049, 0.8868]]}}, "values": {"formation_energy_eV_per_atom": -1.567, "energy_above_hull_meV_per_atom": 0, "cohesive_energy_eV_per_atom": 3.35, "band_gap_eV": 1.9, "gap_is_direct": false, "least_direct_gap_eV": 1.92, "density_g_per_cm3": 4.83, "volume_Å3_per_atom": 16.69, "magnetic_order": "none", "dimensions_of_bonding": 2, "is_polar": false, "nearest_neighbours_Å": {"As–F": 1.73, "Se–Se": 2.34, "Ag–Se": 2.63}, "neighbours": {"Ag1": "6 Se (4 at 2.89 and 2 at 2.93 Å) [AgSe₆ octahedron, angles 76 to 104°]", "Ag2": "2 Se at 2.63 Å and 4 F at 2.66 Å [4 more F at 3.01 Å]", "As": "6 F (2 at 1.73, 2 at 1.74 and 2 at 1.76 Å) [AsF₆ octahedron]", "Se1": "2 Se at 2.38 Å (99° apart) and 2 Ag at 2.63 and 2.93 Å", "Se2": "2 Se at 2.34 and 2.38 Å (98° apart) and 1 Ag at 2.89 Å", "F1 and F2": "1 As at 1.73 to 1.74 Å", "F3": "1 As at 1.76 Å and 1 Ag at 2.66 Å (As–F–Ag 115°)"}, "lowest_mixture_of_other_formulas": [{"formula": "AgAsF6", "space_group": "R-3", "share_of_atoms": 0.727, "formation_energy_eV_per_atom": -2.103, "structure_is_from": "Alexandria"}, {"formula": "Se", "share_of_atoms": 0.273}], "energy_above_that_mixture_meV_per_atom": -38}, "measured": ["Measured at 173 K: a = 9.284 Å, b = 15.491 Å, c = 5.290 Å and β = 92.41° (Aris et al., Dalton Transactions, 2011; COD 7015145). The relaxed volume is 3.4% smaller. In the measured cell, the relaxed fractional coordinates put every atom within 0.09 Å of its measured place. One As atom's 6 nearest F in the measured crystal lie at a mean of 1.71 Å, and in the relaxed one the same atoms lie at a mean of 1.74 Å. Either the calculation or the measurement may be at fault, since published coordinates are often much less sure than the cell.", "Measured: volume 17.28 Å³/atom (173 K, diffraction)."], "notes_on_the_results": {"notes": ["In a separate calculation of its elastic constants at 0 K, a strain lowered the structure's energy, so it came out mechanically unstable. These values are for it undistorted.", "The strongest bonds, judged by their lengths, form layers, and the shortest contact between those is F–F at 2.76 Å.", "The formation energy is relative to fcc Ag, grey As, trigonal Se and F₂ molecules.", "No moments survive from a start with parallel spins.", "The band gap is indirect, from the zone-boundary point k = (0, 1, 0) to a point near k = (0.17, 0.92, −0.12). At their nearest, the two edges' k-points lie 0.18 Å⁻¹ apart. The least direct gap lies at the zone-boundary point k = (0, 1, 0). Here k is in the reciprocal axes of the conventional cell."]}, "run_times": {"relaxation_and_ground_state": ["r²SCAN+rVV10 single point (22 atoms, 24 k-points, spin-polarised): 8 s on 16 vCPUs (AMD EPYC).", "r²SCAN+rVV10 relaxation, 2 runs (22 atoms): 12 s (24 k-points, 9 steps) and 14 s (120 k-points, 2 steps) on 16 vCPUs (AMD EPYC).", "r²SCAN+rVV10 single point with band energies, 3 runs (22 atoms, 36 k-points): from 7 s (bands at 6 k-points) to 15 s (bands at 64 k-points) on 16 vCPUs (AMD EPYC), summing to 29 s.", "Together these used 17 vCPU-minutes."]}}